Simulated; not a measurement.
{"series": "The ions of B(OtBu)X2, in the gas", "what_changes": "the ligand X", "about": "These values are gathered from the members' own records, and the series may have further members that aren't given here. A pair of members is compared in the methods that have both. The methods disagree on it if two put it in opposite orders, each by more than any stated margin, and it's otherwise too close to tell if one is within that margin. Signs are counted likewise. A percentage is null where the mean size is within the margin. Agreement between methods doesn't show that they're right.", "quantities": [{"quantity": "the vertical ionisation energy, in eV", "methods_and_checks": ["Single points in PySCF, in a triple-zeta basis with diffuse functions (quadruple zeta for CCSD(T)), on ωB97X-D3(BJ) structures, with a shared spin–orbit shift and, unless the value is vertical, zero-point energy. A member may never have been made. The check that follows covers only the members that are marked as within it. On 58 measured vertical ionisation energies of main-group molecules (all closed-shell, and mostly halides, hydrides and organics), ωB97M-V is off by a mean of 0.14 eV (1.3%), which passes the limit of 3% that was set beforehand, as do its trends."], "members": [{"member": "BH2(OtBu) (X = H)", "ωB97M-V": 10.48, "PBE0-D3(BJ)": 10.19, "r²SCAN-D4": 9.93, "B2GP-PLYP-D3(BJ)": 10.59, "CCSD(T)": 10.72}, {"member": "BMe2(OtBu) (X = Me)", "ωB97M-V": 9.88, "PBE0-D3(BJ)": 9.58, "r²SCAN-D4": 9.31, "B2GP-PLYP-D3(BJ)": 9.89, "CCSD(T)": 10.05}, {"member": "BCl2(OtBu) (X = Cl)", "ωB97M-V": 10.94, "PBE0-D3(BJ)": 10.44, "r²SCAN-D4": 10.07, "B2GP-PLYP-D3(BJ)": 10.81, "CCSD(T)": 11.07}], "agreement": {"margin": 0.05, "all methods": {"on_each_member's_sign": {"agree": 3, "disagree": 0}, "on_each_pair's_order": {"agree": 3, "disagree": 0}}, "PBE0-D3(BJ) against ωB97M-V": {"on_each_member's_sign": {"agree": 3, "disagree": 0}, "on_each_pair's_order": {"agree": 3, "disagree": 0}, "mean_difference": -0.363, "mean_absolute_difference_as_percent_of_the_mean_size": 3.5, "mean_absolute_difference_in_changes_between_members_as_percent_of_their_mean_size": 19.8}, "r²SCAN-D4 against ωB97M-V": {"on_each_member's_sign": {"agree": 3, "disagree": 0}, "on_each_pair's_order": {"agree": 3, "disagree": 0}, "mean_difference": -0.663, "mean_absolute_difference_as_percent_of_the_mean_size": 6.4, "mean_absolute_difference_in_changes_between_members_as_percent_of_their_mean_size": 30.2}, "B2GP-PLYP-D3(BJ) against ωB97M-V": {"on_each_member's_sign": {"agree": 3, "disagree": 0}, "on_each_pair's_order": {"agree": 3, "disagree": 0}, "mean_difference": -0.00333, "mean_absolute_difference_as_percent_of_the_mean_size": 0.8, "mean_absolute_difference_in_changes_between_members_as_percent_of_their_mean_size": 22.6}, "CCSD(T) against ωB97M-V": {"on_each_member's_sign": {"agree": 3, "disagree": 0}, "on_each_pair's_order": {"agree": 3, "disagree": 0}, "mean_difference": 0.18, "mean_absolute_difference_as_percent_of_the_mean_size": 1.7, "mean_absolute_difference_in_changes_between_members_as_percent_of_their_mean_size": 10.4}}}, {"quantity": "the adiabatic ionisation energy, in eV", "methods_and_checks": ["Single points in PySCF, in a triple-zeta basis with diffuse functions (quadruple zeta for CCSD(T)), on ωB97X-D3(BJ) structures, with a shared spin–orbit shift and, unless the value is vertical, zero-point energy. A member may never have been made. Each ion has the lowest form that any start reached. Other isomers weren't searched for, and may lie lower. The check that follows covers only the members that are marked as within it. On 34 measured adiabatic ionisation energies of main-group molecules (mostly small hydrides, halides and alkyls, and none of Ga, In, Sn or Zn), ωB97M-V is off by a mean of 0.16 eV (1.6%), which passes the limit of 3% that was set beforehand, as do its trends."], "members": [{"member": "BH2(OtBu) (X = H)", "ωB97M-V": 9.73, "PBE0-D3(BJ)": 9.52, "r²SCAN-D4": 9.31, "B2GP-PLYP-D3(BJ)": 9.81, "CCSD(T)": 9.94}, {"member": "BMe2(OtBu) (X = Me)", "ωB97M-V": 9.15, "PBE0-D3(BJ)": 8.94, "r²SCAN-D4": 8.74, "B2GP-PLYP-D3(BJ)": 9.09, "CCSD(T)": 9.29}, {"member": "BCl2(OtBu) (X = Cl)", "ωB97M-V": 10.11, "PBE0-D3(BJ)": 9.91, "r²SCAN-D4": 9.71, "B2GP-PLYP-D3(BJ)": 10.11, "CCSD(T)": 10.29}], "agreement": {"margin": 0.05, "all methods": {"on_each_member's_sign": {"agree": 3, "disagree": 0}, "on_each_pair's_order": {"agree": 3, "disagree": 0}}, "PBE0-D3(BJ) against ωB97M-V": {"on_each_member's_sign": {"agree": 3, "disagree": 0}, "on_each_pair's_order": {"agree": 3, "disagree": 0}, "mean_difference": -0.207, "mean_absolute_difference_as_percent_of_the_mean_size": 2.1, "mean_absolute_difference_in_changes_between_members_as_percent_of_their_mean_size": 1.0}, "r²SCAN-D4 against ωB97M-V": {"on_each_member's_sign": {"agree": 3, "disagree": 0}, "on_each_pair's_order": {"agree": 3, "disagree": 0}, "mean_difference": -0.41, "mean_absolute_difference_as_percent_of_the_mean_size": 4.2, "mean_absolute_difference_in_changes_between_members_as_percent_of_their_mean_size": 2.1}, "B2GP-PLYP-D3(BJ) against ωB97M-V": {"on_each_member's_sign": {"agree": 3, "disagree": 0}, "on_each_pair's_order": {"agree": 3, "disagree": 0}, "mean_difference": 0.00667, "mean_absolute_difference_as_percent_of_the_mean_size": 0.5, "mean_absolute_difference_in_changes_between_members_as_percent_of_their_mean_size": 14.6}, "CCSD(T) against ωB97M-V": {"on_each_member's_sign": {"agree": 3, "disagree": 0}, "on_each_pair's_order": {"agree": 3, "disagree": 0}, "mean_difference": 0.177, "mean_absolute_difference_as_percent_of_the_mean_size": 1.8, "mean_absolute_difference_in_changes_between_members_as_percent_of_their_mean_size": 7.3}}}, {"quantity": "the peak of the total cross section for ionisation by electrons, in Å²", "methods_and_checks": ["The binary-encounter-Bethe (BEB) model, on PySCF's Hartree–Fock orbitals with its threshold moved to DFT's ionisation energy, or on G₀W₀'s levels from ωB97X-D3(BJ). Both have core potentials beyond Ne. On 13 measured peak cross sections of main-group molecules (etchants, CO2 and halides of Si, Ga, Ge and Sn), BEB on Hartree–Fock's levels is off by a mean of 1.54 Å² (20.6%), and it misses the limits that were set beforehand (20% in values, 50% in their differences, and 85% of those with the right sign). On those 13, BEB on G₀W₀'s levels is off by 22.7%, and misses the limits too. On 7 more (alcohols, oxides of nitrogen and C2H2), which are too few to judge, the two are off by 12.5% and 20.6%, or 16.1% and 19.5% with a rough value for SiMe4."], "members": [{"member": "BH2(OtBu) (X = H)", "BEB on Hartree–Fock's levels": 14.0, "BEB on G₀W₀'s levels": 15.4}, {"member": "BMe2(OtBu) (X = Me)", "BEB on Hartree–Fock's levels": 19.2, "BEB on G₀W₀'s levels": 21.5}, {"member": "BCl2(OtBu) (X = Cl)", "BEB on Hartree–Fock's levels": 18.7, "BEB on G₀W₀'s levels": 21.0}], "agreement": {"BEB on G₀W₀'s levels against BEB on Hartree–Fock's levels": {"on_each_member's_sign": {"agree": 3, "disagree": 0}, "on_each_pair's_order": {"agree": 3, "disagree": 0}, "mean_difference": 2.0, "mean_absolute_difference_as_percent_of_the_mean_size": 11.6, "mean_absolute_difference_in_changes_between_members_as_percent_of_their_mean_size": 17.3}}}, {"quantity": "the mean static electronic polarisability, in Å³", "methods_and_checks": ["ωB97M-V without its VV10 term, in PySCF, with all electrons in x2c-TZVPPall and diffuse functions. The polarisability is the electronic part alone, from the dipole in small static fields. The check that follows covers only the members that are marked as within it. On 16 measured polarisabilities (of hydrides, halides, three metallocenes and OsO4), ωB97M-V is off by a mean of 0.31 Å³ (3.6%), which passes the limit of 6% that was set beforehand, as do its trends."], "members": [{"member": "BH2(OtBu) (X = H)", "ωB97M-V": 10.4}, {"member": "BMe2(OtBu) (X = Me)", "ωB97M-V": 14.1}, {"member": "BCl2(OtBu) (X = Cl)", "ωB97M-V": 14.2}]}]}